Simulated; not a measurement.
{"formula": "SrAu2(SO4)4", "space_group": "C2/m", "property": "relaxed structure and formation energy", "method": {"name": "r²SCAN", "program": "dft", "known_error": "On oxides and halides in our tests, it missed measured formation enthalpies by 0.07 eV per atom and volumes by 1% on average. Its competing phases and elements may have used any of our builds. Put on one zero, their energies agreed within 0.13 meV per atom in nine of ten, but about one magnetic run in fifty ended in another state."}, "notes": ["A learned potential took the relaxation's first steps, and DFT finished it. No distortion of lower symmetry was looked for, except any that an order of spins or orbitals brings, so the crystal may be unstable against one.", "The values with spin–orbit coupling rest on a further run, with no atom moved. All the others leave it out.", "The hull is built from a list of measured and predicted phases of these elements, in the same method. Most of those were relaxed by a learned potential and then loosely by DFT, which in a few left the potential's cell as it was.", "In our tests the cohesive energies of 22 transition metals missed by 0.4 eV per atom on average, and a compound carries its elements' errors in proportion.", "A label such as Au1 counts that element's sites, in the structure's order.", "In our tests on compounds of Rh, Ir, Pd, Pt or Au with oxygen or a halogen, the gap in r²SCAN was typically 30 to 50% narrower than HSE06's, which may itself be too wide."], "structure": {"cell": {"a": 9.389, "b": 9.043, "c": 8.903, "beta": 111.69}, "sites": [["Sr", "2a", 0, 0, 0], ["Au", "2c", 0, 0, 0.5], ["Au", "2d", 0, 0.5, 0.5], ["S", "8j", 0.1609, 0.2493, 0.7351], ["O", "8j", 0.0186, 0.348, 0.6692], ["O", "8j", 0.1375, 0.1608, 0.8582], ["O", "8j", 0.1642, 0.152, 0.595], ["O", "8j", 0.2009, 0.1639, 0.2181]], "relaxed_in": "r²SCAN", "before_relaxation": {"source": "a guess, made by putting other elements into another crystal's structure, and relaxing or resizing it with learned potentials", "space_group": "C2/m", "cell": {"a": 9.516, "b": 9.079, "c": 9.012, "beta": 112.25}, "sites": [["Sr", "2a", 0, 0, 0], ["Au", "2c", 0, 0, 0.5], ["Au", "2d", 0, 0.5, 0.5], ["S", "8j", 0.1566, 0.2493, 0.7361], ["O", "8j", 0.0162, 0.348, 0.6668], ["O", "8j", 0.1303, 0.1607, 0.8557], ["O", "8j", 0.162, 0.1522, 0.5984], ["O", "8j", 0.2059, 0.1651, 0.2124]]}}, "values": {"formation_energy_eV_per_atom": -1.366, "energy_above_hull_meV_per_atom": 0, "cohesive_energy_eV_per_atom": 4.23, "band_gap_eV": 2.3, "gap_is_direct": false, "least_direct_gap_eV": 2.32, "density_g_per_cm3": 4.09, "volume_Å3_per_atom": 15.27, "magnetic_order": "none", "formation_energy_with_spin_orbit_eV_per_atom": -1.374, "band_gap_with_spin_orbit_eV": 2.35, "least_direct_gap_with_spin_orbit_eV": 2.37, "dimensions_of_bonding": 3, "is_polar": false, "nearest_neighbours_Å": {"S–O": 1.44, "Au–O": 2.0, "Sr–O": 2.57}, "neighbours": {"Sr": "8 O (4 at 2.57 and 4 at 2.61 Å) [SrO₈ cube]", "Au1 and Au2": "4 O at 2.00 Å [AuO₄ square, angles 87 to 93°]", "S": "4 O (2 at 1.44, 1 at 1.53 and 1 at 1.54 Å)", "O1 and O3": "1 S at 1.53 to 1.54 Å and 1 Au at 2.00 Å (S–O–Au 120 to 121°)", "O2 and O4": "1 S at 1.44 Å and 1 Sr at 2.57 to 2.61 Å"}, "lowest_mixture_of_other_formulas": [{"formula": "AuSO4", "space_group": "Pbca", "share_of_atoms": 0.522, "formation_energy_eV_per_atom": -0.924, "structure_is_from": "the Materials Project"}, {"formula": "SrS3O10", "space_group": "P2_1/c", "share_of_atoms": 0.304, "formation_energy_eV_per_atom": -1.731, "structure_is_by_analogy": true}, {"formula": "SrSO4", "space_group": "Pnma", "share_of_atoms": 0.13, "formation_energy_eV_per_atom": -2.422, "structure_is_from": "the Materials Project"}, {"formula": "O2", "space_group": "C2/m", "share_of_atoms": 0.043, "formation_energy_eV_per_atom": -0.028, "structure_is_from": "the Materials Project"}], "energy_above_that_mixture_meV_per_atom": -41}, "notes_on_the_results": {"notes": ["Through its 8 O, Sr shares corners with 8 S. Through its 4 O, each Au shares corners with 4 S. Through its 4 O, S shares corners with 2 Sr and 2 Au.", "The formation energy is relative to fcc Sr (ferromagnetic in r²SCAN, unlike the real metal; the moments lower that metal by about 8 meV per Sr atom), fcc Au, orthorhombic S₈ and O₂ molecules.", "Another structure of this formula, one from the Materials Project in space group C2/c, lies 2 meV per atom above the crystal, which counts as a tie, and its volume is about 5% larger.", "The relaxed crystal is itself among the listed phases, one built by analogy with a form of BaAu₂S₄O₁₆.", "No moments survive from a start with parallel spins.", "The band gap is indirect, from the zone-boundary point k = (0, 0, 0.5) to a point near k = (0, 0.33, 0.5). At their nearest, the two edges' k-points lie 0.23 Å⁻¹ apart. The least direct gap lies at the zone-boundary point k = (0, 0, 0.5). Here k is in the reciprocal axes of the conventional cell."]}, "run_times": {"relaxation_and_ground_state": ["The learned potential PET-MAD, first guess at the structure, which DFT may not use (23 atoms): 19 s on 4 vCPUs (AMD EPYC).", "r²SCAN single point, 2 runs (23 atoms): 10 s (32 k-points, spin-polarised) and 12 s (147 k-points) on 16 vCPUs (AMD EPYC).", "r²SCAN single point (23 atoms, 18 k-points): 8 s on 4 vCPUs (AMD EPYC).", "r²SCAN relaxation (23 atoms, 32 k-points, 6 steps): 12 s on 16 vCPUs (AMD EPYC).", "r²SCAN single point with band energies, 2 runs (23 atoms, 32 k-points): 8 s (bands at 43 k-points) and 13 s (bands at 74 k-points) on 16 vCPUs (AMD EPYC).", "r²SCAN+SOC single point with band energies (23 atoms, 18 k-points, bands at 11 k-points): 15 s on 16 vCPUs (AMD EPYC).", "Together these used 20 vCPU-minutes."]}}